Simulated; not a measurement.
{"formula": "Hf2Te3Se", "space_group": "P-3m1", "property": "relaxed structure and formation energy", "method": {"name": "r²SCAN+rVV10", "program": "dft", "known_error": "On layered crystals in our tests, it missed measured formation enthalpies by 0.08 eV per atom and volumes by 1.9% on average. Its competing phases and elements may have used any of our builds. Put on one zero, their energies agreed within 0.13 meV per atom in nine of ten, but about one magnetic run in fifty ended in another state."}, "notes": ["A learned potential took the relaxation's first steps, and DFT finished it. No distortion of lower symmetry was looked for, except any that an order of spins or orbitals brings, so the crystal may be unstable against one.", "The values with spin–orbit coupling rest on a further run, with no atom moved. All the others leave it out.", "The hull is built from a list of measured and predicted phases of these elements, in the same method. Most of those were relaxed by a learned potential and then loosely by DFT, which in a few left the potential's cell as it was.", "In our tests the cohesive energies of 22 transition metals missed by 0.4 eV per atom on average, and a compound carries its elements' errors in proportion.", "A label such as Hf1 counts that element's sites, in the structure's order.", "The formation energy is relative to hcp Hf, trigonal Te and trigonal Se.", "Our list of phases has no other structure of this formula, so none was compared."], "caution": "Some of these results are doubtful; see the notes after them.", "values": {"formation_energy_eV_per_atom": -1.111, "energy_above_hull_meV_per_atom": 11, "cohesive_energy_eV_per_atom": 5.04, "band_gap_eV": 0.0, "states_at_fermi_level_per_eV_per_atom": 0.07, "unenhanced_sommerfeld_coefficient_mJ_per_K2_per_mol_of_atoms": 0.17, "density_g_per_cm3": 7.64, "volume_Å3_per_atom": 29.65, "magnetic_order": "none", "formation_energy_with_spin_orbit_eV_per_atom": -1.109, "band_gap_with_spin_orbit_eV": 0.0, "states_at_fermi_level_with_spin_orbit_per_eV_per_atom": 0.11, "dimensions_of_bonding": 2, "is_polar": false, "nearest_neighbours_Å": {"Hf–Se": 2.69, "Hf–Te": 2.88}, "neighbours": {"Hf1": "6 Te at 2.88 Å [HfTe₆ octahedron, angles 86 to 94°]", "Hf2": "2 Se at 2.69 Å and 4 Te at 2.88 Å [HfSe₂Te₄ octahedron, angles 86 to 94°]", "Te": "3 Hf at 2.88 Å", "Se": "3 Hf at 2.69 Å"}, "shortest_distances_of_other_pairs_Å": {"Hf–Hf": 3.91}, "lowest_mixture_of_other_formulas": [{"formula": "HfTe2", "space_group": "P-3m1", "share_of_atoms": 0.75, "formation_energy_eV_per_atom": -0.981, "structure_is_from": "the Materials Project"}, {"formula": "HfSe2", "space_group": "P-3m1", "share_of_atoms": 0.25, "formation_energy_eV_per_atom": -1.545, "structure_is_from": "the Materials Project"}], "energy_above_that_mixture_meV_per_atom": 11}, "structure": {"cell": {"a": 7.824, "c": 6.712}, "sites": [["Hf", "1a", 0, 0, 0], ["Hf", "3e", 0.5, 0, 0], ["Te", "6i", 0.1666, 0.8334, 0.2654], ["Se", "2d", "1/3", "2/3", 0.7825]], "relaxed_in": "r²SCAN+rVV10", "before_relaxation": {"source": "a calculated one from the Alexandria database", "space_group": "P-3m1", "cell": {"a": 7.812, "c": 7.166}, "sites": [["Hf", "1a", 0, 0, 0], ["Hf", "3e", 0.5, 0, 0], ["Te", "6i", 0.1663, 0.8337, 0.2533], ["Se", "2d", "1/3", "2/3", 0.7941]]}}, "notes_on_the_results": {"notes": ["The states at the Fermi level are averaged over about 0.1 eV. Its bands overlap so little that this average may be what gives it most of them, so they and the Sommerfeld coefficient are only rough.", "Through its 6 Te, Hf1 shares edges with 6 Hf. Through its 4 Te and 2 Se, Hf2 shares edges with 6 Hf.", "The strongest bonds, judged by their lengths, form layers, and the shortest contact between those is Te–Te at 3.87 Å.", "The relaxed crystal is itself among the listed phases, one from Alexandria.", "No lower state came from starting with parallel spins.", "It has no gap, as the valence and conduction bands overlap, by at least 0.15 eV.", "With spin–orbit coupling it has no gap, as the valence and conduction bands overlap by at least 0.25 eV. Without it there is none, as they overlap by at least 0.15 eV. The two overlaps come from different k-points, so a change in them needn't all be the coupling's.", "Its bands, in r²SCAN+rVV10, touch or overlap only slightly, and that functional can close a real gap."]}, "run_times": {"relaxation_and_ground_state": ["The learned potential PET-MAD, first guess at the structure, which DFT may not use (12 atoms): 13 s on 4 vCPUs (AMD EPYC).", "r²SCAN+rVV10 single point, 2 runs (12 atoms): 25 s (150 k-points, light settings) and 45 s (36 k-points, spin-polarised) on 4 vCPUs (Intel Xeon).", "r²SCAN+rVV10 single point, 2 runs (12 atoms, 150 k-points, spin-polarised, light settings): 9 to 13 s each on 16 vCPUs (Intel Xeon).", "r²SCAN+rVV10 relaxation, 2 runs (12 atoms): 12 s (150 k-points, 6 steps) and 12 s (384 k-points, 2 steps) on 16 vCPUs.", "r²SCAN+rVV10 single point with band energies, 4 runs (12 atoms, 150 k-points): from 9 s (bands at 42 k-points) to 29 s (bands at 297 k-points) on 16 vCPUs (Intel Xeon), summing to 71 s.", "r²SCAN+rVV10 single point with density of states (12 atoms, 80 k-points, 640-point k-mesh for the density of states): 19 s on 16 vCPUs (Intel Xeon).", "r²SCAN+rVV10+SOC single point with density of states (12 atoms, 80 k-points, 640-point k-mesh for the density of states): 46 s on 16 vCPUs (Intel Xeon).", "r²SCAN+rVV10+SOC single point with band energies (12 atoms, 80 k-points, bands at 11 k-points): 32 s on 16 vCPUs (Intel Xeon).", "Together these used 63 vCPU-minutes."]}}